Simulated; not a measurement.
{"formula": "GdCrI6", "space_group": "C2", "property": "electric field gradients and quadrupole couplings", "method": {"name": "r²SCAN+U+rVV10 (U = 1 eV on Cr)", "program": "dft", "known_error": "In our tests on 74 crystals, none a known magnet or with a U, 83 quadrupole couplings lay typically 10% from the measured ones, but small ones can be far off, and in four salts with nearly degenerate d orbitals Fe's Mössbauer splittings were mostly 1.6 to 3 times too large."}, "notes": ["The gradients are for atoms at rest. Vzz is the tensor's principal value of largest size. A coupling is the size of eQVzz/h, for the isotope's tabulated quadrupole moment Q (Stone, IAEA, INDC(NDS)-0833, 2021). A site's number counts its element's sites in the structure's order.", "Spin–orbit coupling is left out, which can move the gradients at and beside Gd and I. In our tests it moved some heavy elements' by next to nothing, and Bi's in Bi₂Se₃ by over half.", "The gradient at Gd is less sure than the known error says: in our tests on three metals, Gd's was 0.4 to 1.6 times the measured one.", "The gradients are those of the magnetic state, whose order, uneven filling of the orbitals or slight distortion can give a site a gradient or an asymmetry that the structure's symmetry forbids. Where it makes a site's atoms differ, the largest is given. An NQR line leaves out the hyperfine field of that order, which would split it.", "The remaining notes are on the crystal's structure and ground state.", "In our tests on five chlorides and bromides, the gap in r²SCAN with a U was up to 1.5 eV too narrow.", "With spin–orbit coupling a gap in r²SCAN+U+rVV10 is usually too narrow, so it needn't be nearer the real one than the gap without.", "r²SCAN+U+rVV10 can choose the wrong magnetic order, or give one to a crystal that really has none."], "caution": "The crystal's structure or ground state is in some doubt; see the notes after the results.", "structure": {"cell": {"a": 7.275, "b": 12.592, "c": 7.213, "beta": 109.33}, "sites": [["Gd", "2a", 0, 0, 0], ["Cr", "2a", 0, 0.6674, 0], ["I", "4c", 0.2338, 0.8197, 0.2469], ["I", "4c", 0.2287, 0.6695, 0.7613], ["I", "4c", 0.2303, 0.5136, 0.2438]], "relaxed_in": "r²SCAN+U+rVV10 (U = 1 eV on Cr)", "starting_structure": "a calculated one from the Open Quantum Materials Database"}, "values": {"sites": {"Gd": {"Vzz_1e21_V_per_m2": 3.04, "asymmetry": 0.39, "isotope": "155Gd", "quadrupole_coupling_size_MHz": 93.4, "highest_NQR_line_MHz": 47.9}, "Cr": {"Vzz_1e21_V_per_m2": -0.57, "asymmetry": 0.38, "isotope": "53Cr", "quadrupole_coupling_size_MHz": 2.05, "highest_NQR_line_MHz": 1.05}, "I1": {"Vzz_1e21_V_per_m2": 34.2, "asymmetry": 0.67, "Vzz_axis": "towards a neighbouring Cr", "isotope": "127I", "quadrupole_coupling_size_MHz": 569, "highest_NQR_line_MHz": 159}, "I2": {"Vzz_1e21_V_per_m2": 34.8, "asymmetry": 0.66, "Vzz_axis": "towards a neighbouring Cr", "isotope": "127I", "quadrupole_coupling_size_MHz": 579, "highest_NQR_line_MHz": 162}, "I3": {"Vzz_1e21_V_per_m2": 34.5, "asymmetry": 0.67, "Vzz_axis": "towards a neighbouring Cr", "isotope": "127I", "quadrupole_coupling_size_MHz": 574, "highest_NQR_line_MHz": 160}}}, "ground_state": {"method": "r²SCAN+U+rVV10", "program": "dft", "energy_above_hull_meV_per_atom": 30, "magnetic_order": "ferromagnetic", "kind_of_order_is_decided_in_this_method": false}, "notes_on_the_results": {"notes": ["By Löwdin's projections, I1's p orbital along the axis of Vzz holds 1.63 electrons, and the two across it 1.83 each on average; I2's p orbital along the axis of Vzz holds 1.62 electrons, and the two across it 1.82 each on average; I3's p orbital along the axis of Vzz holds 1.63 electrons, and the two across it 1.83 each on average. These counts move charge from anions to cations, so they compare only between sites with like neighbours, and to about 0.03 electron. In our tests such counts followed large changes of a gradient, but not always those of about 10%.", "The remaining notes are on the crystal's structure and ground state.", "The magnetic order is undecided, since the lowest states are too close to rank with confidence.", "The gap depends on the order: in r²SCAN+U+rVV10 and on the same k-points, another state, with opposed spins and no net moment, has a gap that is 0.22 eV wider."]}, "run_times": {"this_property": ["r²SCAN+U+rVV10 single point with electric field gradients (8 atoms, 192 k-points, spin-polarised): 1.7 min on 16 vCPUs (Intel Xeon).", "r²SCAN+U+rVV10 single point (8 atoms, 192 k-points, spin-polarised): 2.1 min on 16 vCPUs (Intel Xeon).", "Together these used 62 vCPU-minutes."]}}